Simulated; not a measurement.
{"formula": "C8H20N6O4S2", "space_group": "P-1", "property": "Bader charges", "method": {"name": "r²SCAN+rVV10, with Bader's analysis of the density", "program": "our DFT code", "known_error": "In our tests on over 100 crystals, our DFT code's and VASP's mean charges of an element differed by 0.01 e in the median, and by about 0.3 e at most, in perchlorates, where our DFT code's match a calculation with all the electrons."}, "notes": ["Sites are numbered by element in the order of the structure's list, and are given only where an element's atoms differ by 0.05 e or more.", "A Bader charge is not an oxidation state: in a salt it's usually smaller, and in an alloy it also counts how the atoms share the space.", "Our own script averages the atoms' charges, and gives any maximum of the density on a bond between two like atoms of a non-metal or metalloid to those atoms.", "The remaining notes are on the crystal's structure and ground state.", "In a crystal of molecules, the gap in r²SCAN+rVV10 was typically 35 to 45% narrower than by G₀W₀ in our tests."], "structure": {"cell": {"a": 6.21, "b": 6.51, "c": 9.199, "alpha": 80.92, "beta": 80.06, "gamma": 75.84}, "sites": [["C", "2i", 0.105, 0.4054, 0.4903], ["C", "2i", 0.2337, 0.0227, 0.1167], ["C", "2i", 0.3195, 0.8996, 0.7161], ["C", "2i", 0.379, 0.6918, 0.8149], ["H", "2i", 0.0546, 0.6381, 0.8596], ["H", "2i", 0.1583, 0.9983, 0.7571], ["H", "2i", 0.177, 0.7887, 0.5623], ["H", "2i", 0.22, 0.5033, 0.7227], ["H", "2i", 0.2491, 0.4194, 0.9014], ["H", "2i", 0.2633, 1.0084, 0.4956], ["H", "2i", 0.3823, 0.7258, 0.9266], ["H", "2i", 0.4477, 0.9892, 0.7128], ["H", "2i", 0.4556, 0.7701, 0.5143], ["H", "2i", 0.4557, 0.3994, 0.2254], ["O", "2i", 0.0926, 0.2614, 0.418], ["O", "2i", 0.2733, 0.41, 0.5475], ["N", "2i", 0.2113, 0.1921, 0.0458], ["N", "2i", 0.2158, 0.5548, 0.8248], ["N", "2i", 0.3074, 0.864, 0.5618], ["S", "2i", 0.2586, 0.7918, 0.2177]], "relaxed_in": "r²SCAN+rVV10", "starting_structure": "a measured one from the Crystallography Open Database"}, "values": {"mean_charges_e": {"C": 0.7, "H": 0.34, "O": -1.27, "N": -1.26, "S": 0.13}, "charges_of_unlike_sites_e": {"C1": 1.73, "C2": 0.51, "C3": 0.28, "C4": 0.29, "H1": 0.49, "H2": 0.09, "H3": 0.51, "H4": 0.51, "H5": 0.52, "H6": 0.5, "H7": 0.1, "H8": 0.08, "H9": 0.5, "H10": 0.08, "N1": -1.43, "N2": -1.18, "N3": -1.18}, "mean_basin_volumes_Å3": {"C": 7.8, "H": 3.6, "O": 15.9, "N": 15.5, "S": 30.2}}, "ground_state": {"method": "r²SCAN+rVV10", "program": "our DFT code", "energy_above_hull_meV_per_atom": 114, "magnetic_order": "none"}, "notes_on_the_results": {"notes": ["The remaining notes are on the crystal's structure and ground state.", "Its volume ends 6% smaller than in the measured structure from which it began. The calculation leaves out thermal and zero-point expansion."]}, "run_times": {"this_property": ["Our DFT code, r²SCAN+rVV10 single point with Bader charges (40 atoms, 108 k-points): 23 s on 16 vCPUs (AMD EPYC)."]}}